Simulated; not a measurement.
{"formula": "La3ZrAs4", "space_group": "Cmmm", "property": "orbital make-up of the electronic states", "method": {"name": "r²SCAN+rVV10, with Löwdin's projections of the states", "program": "our DFT code", "known_error": "In our tests on 61 crystals, our DFT code and VASP agreed within 0.05 eV on a centre and 1 point on a share nine times in ten, but another choice of orbitals often changes a share by 10 to 60% of itself, and typically moves a centre by 0.1 eV, or by 0.3 for an early metal's d and 0.7 for a metal's p."}, "notes": ["Our DFT code projects the states on free atoms' orbitals, made orthogonal by Löwdin's method, and our own script averages over energy, so counts and shares are approximate.", "A shell's centre is the mean energy of the middle 80% of its filled states, over all its element's atoms, and its marks are the means around their 10% and 90% points. Its count includes its share of the bonds, so a formally empty shell has one too.", "Energies are from the Fermi level, and states are counted down to −12 eV, or −17 for La 5d, Zr 4d, As 4s and As 4p. A shell may have gaps between its marks, so its centre is a mean and needn't be a level. Weight in a distant band can pull a mark far out, and the centre too.", "Densities of states are of both spins, and are converged to about 5%, except beside narrow peaks and in dips. Those at the Fermi level are averaged over about 0.1 eV, so beside a steep edge they take in its tail.", "The rest of the states lies in shells that aren't named, such as most elements' outer s, or in no orbital, as between the atoms. Most metals' empty p shells aren't projected on, so their neighbours' counts and shares take in part of that weight.", "The d shell of La is wide enough to take in part of the neighbours' states, so its weight in the filled states and at the Fermi level can be too high.", "The f shell of La is empty in the free atom, so its count is mixed in from other states, and its weight in the filled states and at the Fermi level depends much on the projection."], "structure": {"cell": {"a": 8.481, "b": 11.923, "c": 4.211}, "sites": [["La", "2a", 0, 0, 0], ["La", "4f", 0.25, 0.25, 0.5], ["Zr", "2b", 0.5, 0, 0], ["As", "4h", 0.2716, 0, 0.5], ["As", "4i", 0, 0.2626, 0]], "relaxed_in": "r²SCAN+rVV10", "starting_structure": "a calculated one from the Alexandria database"}, "values": {"filled_shells": {"La 5d": {"electrons_per_atom": 2.0, "centre_eV": null, "lower_mark_eV": null, "upper_mark_eV": -1.2}, "La 4f": {"electrons_per_atom": 0.2, "centre_eV": -1.94, "lower_mark_eV": -5.2, "upper_mark_eV": -0.5}, "Zr 4d": {"electrons_per_atom": 2.7, "centre_eV": -2.71, "lower_mark_eV": null, "upper_mark_eV": -1.0}, "As 4s": {"electrons_per_atom": 1.5, "centre_eV": -10.54, "lower_mark_eV": -11.0, "upper_mark_eV": -9.9}, "As 4p": {"electrons_per_atom": 3.8, "centre_eV": -2.62, "lower_mark_eV": -3.9, "upper_mark_eV": -1.5}}, "states_at_the_fermi_level_per_eV_per_atom": 0.27, "mean_states_per_eV_per_atom_in_ranges_from_the_fermi_level": {"−1.5 to 0 eV": 0.23, "−0.3 to 0 eV": 0.22, "0 to 0.3 eV": 0.37, "0 to 1.5 eV": 0.58}, "shares_at_the_fermi_level_percent": {"La 5d": 41, "Zr 4d": 30, "As 4p": 16, "La 4f": 8, "the rest": 4}, "states_at_the_fermi_level_per_eV_per_atom_of_its_element": {"La 5d": 0.29, "La 4f": 0.061, "Zr 4d": 0.64, "As 4s": 0.002, "As 4p": 0.088}}, "ground_state": {"method": "r²SCAN+rVV10", "program": "our DFT code", "energy_above_hull_meV_per_atom": 53, "magnetic_order": "none"}, "notes_on_the_results": {"notes": ["Part of La 5d lies far down, among the s bands, which pull its lower mark down to −9.1 eV, and can pull its centre too, which comes out at −3.00 eV, so neither is given as a value.", "Part of Zr 4d lies far down, among the s bands, which pull its lower mark down to −6.6 eV, so that isn't given as a value.", "Within 1.5 eV of the Fermi level the density of states, per eV and atom and averaged over about 0.1 eV, is highest (1.21) at the upper end of that range. Within 1.5 eV of the Fermi level it is lowest (0.081) at −0.85 eV."]}, "run_times": {"this_property": ["Our DFT code, r²SCAN+rVV10 single point with density of states (8 atoms, 225 k-points, 1,600-point k-mesh for the density of states): 27 s on 16 vCPUs (AMD EPYC)."]}}